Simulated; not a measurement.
{"formula": "Y3SeO7", "space_group": "C222_1", "property": "magnetic ground state among collinear orders", "method": {"name": "r²SCAN", "program": "dft", "known_error": "On oxides and halides that come out as metals without a U in our tests, it told rightly whether a magnet has a net moment or is an antiferromagnet in 25 of 44, and gave moments to 32 of 38 that have no magnetic order. Its competing phases and elements may have used any of our builds. Put on one zero, their energies agreed within 0.13 meV per atom in nine of ten, but about one magnetic run in fifty ended in another state."}, "values": {"magnetic_order": "none", "kind_of_order_is_decided_in_this_method": true, "net_moment_μB_per_formula_unit": 0.0}, "structure": {"cell": {"a": 7.458, "b": 10.37, "c": 7.379}, "sites": [["Y", "4a", 0.0365, 0, 0], ["Y", "8c", 0.235, 0.2668, 0.7547], ["Se", "4a", 0.5087, 0, 0], ["O", "4b", 0, 0.1301, 0.25], ["O", "4b", 0, 0.5545, 0.25], ["O", "4b", 0, 0.8608, 0.25], ["O", "8c", 0.1772, 0.3777, 0.0316], ["O", "8c", 0.2027, 0.3735, 0.4788]], "relaxed_in": "r²SCAN", "starting_structure": "a calculated one from the Alexandria database"}, "ground_state": {"method": "r²SCAN", "program": "dft", "energy_above_hull_meV_per_atom": 118}, "notes_on_the_results": {"notes": ["No lower state came from starting with parallel spins.", "The ground state's Fermi level lies about 0.7 eV above a gap of about 0.9 eV, with 2 electrons between them for every 22 atoms, and about 1.1 eV below a gap of about 1.9 eV, with 2 holes between them for every 22 atoms."]}}